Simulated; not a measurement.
{"formula": "PbBiInO6", "space_group": "P4_2nm", "property": "relaxed structure and formation energy", "method": {"name": "r²SCAN", "program": "dft", "known_error": "On oxides and halides in our tests, it missed measured formation enthalpies by 0.07 eV per atom and volumes by 1% on average. Its competing phases and elements may have used any of our builds. Put on one zero, their energies agreed within 0.13 meV per atom in nine of ten, but about one magnetic run in fifty ended in another state."}, "notes": ["A learned potential took the relaxation's first steps, and DFT finished it. No distortion of lower symmetry was looked for, except any that an order of spins or orbitals brings, so the crystal may be unstable against one.", "The values with spin–orbit coupling rest on a further run, with no atom moved. All the others leave it out. In our tests on four compounds of Pb, formation energies lay 0.12 eV per atom below measured enthalpies on average without the coupling, and 0.03 below with it.", "The hull is built from a list of measured and predicted phases of these elements, in the same method. Most of those were relaxed by a learned potential and then loosely by DFT, which in a few left the potential's cell as it was.", "Without spin–orbit coupling, which lowers free atoms of Tl, Pb, Bi and Po, the cohesive energy is too high.", "A label such as O1 counts that element's sites, in the structure's order.", "Our list of phases has no other structure of this formula, so none was compared."], "caution": "Some of these results are doubtful; see the notes after them.", "values": {"formation_energy_eV_per_atom": -1.193, "energy_above_hull_meV_per_atom": 15, "cohesive_energy_eV_per_atom": 3.92, "band_gap_eV": 0.0, "states_at_fermi_level_per_eV_per_atom": null, "unenhanced_sommerfeld_coefficient_mJ_per_K2_per_mol_of_atoms": null, "density_g_per_cm3": 8.51, "volume_Å3_per_atom": 13.59, "magnetic_order": "none", "formation_energy_with_spin_orbit_eV_per_atom": -1.111, "band_gap_with_spin_orbit_eV": 0.0, "states_at_fermi_level_with_spin_orbit_per_eV_per_atom": null, "dimensions_of_bonding": 3, "is_polar": true, "nearest_neighbours_Å": {"Bi–O": 2.11, "In–O": 2.15, "Pb–O": 2.16}, "neighbours": {"Pb": "6 O (2 at 2.16, 2 at 2.17 and 2 at 2.18 Å) [PbO₆ octahedron, angles 76 to 103°]", "Bi": "6 O at 2.11 Å [BiO₆ octahedron, angles 78 to 102°]", "In": "6 O (2 at 2.15, 2 at 2.16 and 2 at 2.17 Å) [InO₆ octahedron, angles 76 to 103°]", "O1": "1 Bi at 2.11 Å, 1 Pb at 2.16 Å and 1 In at 2.17 Å", "O2": "1 Bi at 2.11 Å, 1 In at 2.15 Å and 1 Pb at 2.18 Å", "O3": "1 Bi at 2.11 Å, 1 In at 2.16 Å and 1 Pb at 2.17 Å"}, "shortest_distances_of_other_pairs_Å": {"Pb–In": 3.34, "Pb–Bi": 3.35, "Bi–In": 3.35}, "lowest_mixture_of_other_formulas": [{"formula": "Pb2Bi2O7", "space_group": "Fdd2", "share_of_atoms": 0.611, "formation_energy_eV_per_atom": -1.13, "structure_is_by_analogy": true}, {"formula": "In2O3", "space_group": "Ia-3", "share_of_atoms": 0.278, "formation_energy_eV_per_atom": -1.851, "structure_is_from": "the Materials Project"}, {"formula": "O2", "space_group": "C2/m", "share_of_atoms": 0.111, "formation_energy_eV_per_atom": -0.028, "structure_is_from": "the Materials Project"}], "energy_above_that_mixture_meV_per_atom": 15}, "structure": {"cell": {"a": 4.935, "c": 10.048}, "sites": [["Pb", "2a", 0, 0, 0], ["Bi", "2a", 0, 0, 0.3335], ["In", "2a", 0, 0, 0.6672], ["O", "4c", 0.1903, 0.1903, 0.4968], ["O", "4c", 0.1923, 0.1923, 0.1711], ["O", "4c", 0.1977, 0.1977, 0.833]], "relaxed_in": "r²SCAN", "before_relaxation": {"source": "a calculated one from the Alexandria database", "space_group": "P4_2nm", "cell": {"a": 5.022, "c": 10.201}, "sites": [["Pb", "2a", 0, 0, 0], ["Bi", "2a", 0, 0, 0.3337], ["In", "2a", 0, 0, 0.6672], ["O", "4c", 0.19, 0.19, 0.4979], ["O", "4c", 0.1926, 0.1926, 0.1704], ["O", "4c", 0.196, 0.196, 0.8327]]}}, "notes_on_the_results": {"notes": ["Through its 6 O, Pb shares edges with 1 Bi and 1 In, and corners with 4 Bi and 4 In. Through its 6 O, Bi shares edges with 1 Pb and 1 In, and corners with 4 Pb and 4 In. Through its 6 O, In shares edges with 1 Pb and 1 Bi, and corners with 4 Pb and 4 Bi.", "The formation energy is relative to fcc Pb, rhombohedral Bi, tetragonal In and O₂ molecules.", "No moments survive from a start with parallel spins.", "Any gap is under 0.05 eV, as the valence and conduction bands touch or nearly do.", "With spin–orbit coupling any gap is at most 0.03 eV.", "Its bands, in r²SCAN, touch or overlap only slightly, and that functional can close a real gap.", "No value is given for the states at the Fermi level or the Sommerfeld coefficient, since the states vary too steeply with energy there for an average to describe them."]}, "run_times": {"relaxation_and_ground_state": ["The learned potential PET-MAD, first guess at the structure, which DFT may not use (18 atoms): 13 s on 4 vCPUs (AMD EPYC).", "r²SCAN single point, 4 runs (18 atoms): from 18 s (72 k-points, light settings) to 56 s (384 k-points) on 4 vCPUs (Intel Xeon), summing to 2.2 min.", "r²SCAN relaxation (18 atoms, 192 k-points, 5 steps): 24 s on 16 vCPUs (Intel Xeon).", "r²SCAN single point with band energies, 4 runs (18 atoms, 192 k-points): from 12 s (bands at 27 k-points) to 38 s (bands at 308 k-points) on 16 vCPUs (Intel Xeon), summing to 1.7 min.", "r²SCAN single point with density of states (18 atoms, 72 k-points, 576-point k-mesh for the density of states): 11 s on 16 vCPUs (AMD EPYC).", "r²SCAN+SOC single point with density of states (18 atoms, 72 k-points, 576-point k-mesh for the density of states): 2.2 min on 16 vCPUs (Intel Xeon).", "r²SCAN+SOC single point with band energies (18 atoms, 72 k-points, bands at 12 k-points): 26 s on 16 vCPUs (Intel Xeon).", "Together these used 89 vCPU-minutes."]}}